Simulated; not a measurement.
{"formula": "Sr2PuO5", "space_group": "C2/c", "property": "altermagnetism and spin splitting", "method": {"name": "r²SCAN+U (U = 1 eV on Pu)", "program": "dft", "known_error": "Its classing of a given order agreed with a second analysis for all 137 antiferromagnets in our tests, so it is as sure as the calculated order and structure."}, "notes": ["These values belong to the calculated collinear order, which may well not be the real one, and another order would have others.", "In the calculated order, spins are parallel out to 4.09 Å, and opposed in all of the Pu–Pu pairs at 5.67 Å and in half at 6.51 Å. The real crystal's pattern can be another.", "The values leave out spin–orbit coupling.", "The remaining notes are on the crystal's structure and ground state.", "The moments on plutonium are the spins alone, without the orbital moment, which opposes the spin and is usually as large or larger. The real moments on plutonium, and their order, may be quite different, or they may vanish.", "With spin–orbit coupling a gap in r²SCAN+U is usually too narrow, so it needn't be nearer the real one than the gap without.", "r²SCAN+U can choose the wrong magnetic order, or give one to a crystal that really has none."], "caution": "The crystal's structure or ground state is in some doubt; see the notes after the results.", "structure": {"cell": {"a": 11.717, "b": 5.67, "c": 8.172, "beta": 109.42}, "sites": [["Sr", "8f", 0.1687, 0.4605, 0.3333], ["Pu", "4a", 0, 0, 0], ["O", "4e", 0, 0.1487, 0.25], ["O", "8f", 0.1316, 0.2202, 0.0257], ["O", "8f", 0.1366, 0.2464, 0.6016]], "relaxed_in": "r²SCAN+U (U = 1 eV on Pu)", "starting_structure": "a calculated one from the Alexandria database"}, "values": {"is_altermagnet": false, "largest_spin_moment_within_a_sphere_μB": 2.0, "best_other_order_less_best_altermagnet_meV_per_magnetic_atom": -9.7}, "ground_state": {"method": "r²SCAN+U", "program": "dft", "energy_above_hull_meV_per_atom": 0, "magnetic_order": "antiferromagnetic"}, "notes_on_the_results": {"notes": ["It isn't an altermagnet, since a translation takes one spin's atoms to the other's, which makes the two spins' bands the same at every k-point. Of the orders that were searched, the best altermagnet lies 9.7 meV per Pu higher. That compares the best order of each sort on the structure and k-points of the search's rougher runs, and so leaves out what each gains by relaxing.", "The remaining notes are on the crystal's structure and ground state.", "The ground state's band edges weren't searched for again with spin–orbit coupling, so its gap with that may be too wide."]}}